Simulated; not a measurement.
{"formula": "C4H4Li2O6", "space_group": "C222_1", "property": "Raman spectrum", "method": {"name": "harmonic modes at Γ, from force constants by displacements in r²SCAN+rVV10, and Born charges and Raman tensors by perturbation theory in r²SCAN, with Placzek's formula for a powder's areas at 532 nm and 300 K, off resonance", "program": "The DFT code, with our own scripts for the modes, their symmetries and their areas", "known_error": "In our tests on 40 insulators, half of 110 measured Raman lines were met within 1.4%, and nine in ten within 7%; the line of largest area was the one that is measured strongest in 8 of 10 crystals (whose spectra we took from memory), and no efficiency was set against a measured one."}, "notes": ["Strongest means of largest area. Widths aren't calculated, and a narrow line may stand taller.", "Only a few kinds of bond are examined in naming a mode's motion, so it may also stretch others.", "Stability away from Γ wasn't calculated.", "The remaining notes are on the crystal's structure and ground state.", "Another structure of this formula may hold other molecules, as an isomer does, and then isn't a form of the same compound.", "The gap in r²SCAN+rVV10 is typically 20 to 30% too narrow, by our tests."], "caution": "Some of these results are doubtful; see the notes after them.", "values": {"lines_allowed_by_symmetry": 93, "strongest_line_cm-1": 3163, "strongest_line_percent_of_area": 24, "strongest_line_efficiency_1e-9_per_cm_per_sr": 72, "total_efficiency_1e-9_per_cm_per_sr": 290, "lines": [{"frequency_cm-1": 37, "symmetry": "B1", "area_percent_of_strongest": null, "kinetic_energy_and_motion": "O 68%, C 21%; turns C₄H₄O₆ groups"}, {"frequency_cm-1": 78, "symmetry": "A", "area_percent_of_strongest": 7, "kinetic_energy_and_motion": "O 66%, C 26%; shifts C₄H₄O₆ groups"}, {"frequency_cm-1": 78, "symmetry": "B3", "area_percent_of_strongest": 2, "kinetic_energy_and_motion": "O 73%, C 19%; turns C₄H₄O₆ groups"}, {"frequency_cm-1": 81, "symmetry": "B1", "area_percent_of_strongest": 2, "kinetic_energy_and_motion": "O 60%, C 34%; shifts C₄H₄O₆ groups"}, {"frequency_cm-1": 101, "symmetry": "A", "area_percent_of_strongest": 6, "kinetic_energy_and_motion": "O 66%, C 20%; turns C₄H₄O₆ groups"}, {"frequency_cm-1": 108, "symmetry": "B2", "area_percent_of_strongest": "<1", "kinetic_energy_and_motion": "O 78%, C 16%; turns C₄H₄O₆ groups"}, {"frequency_cm-1": 123, "symmetry": "B3", "area_percent_of_strongest": 6, "kinetic_energy_and_motion": "O 73%, C 22%"}, {"frequency_cm-1": 148, "symmetry": "A", "area_percent_of_strongest": 23, "kinetic_energy_and_motion": "O 88%; bends C₄H₄O₆ groups"}, {"frequency_cm-1": 160, "symmetry": "B3", "area_percent_of_strongest": 1, "kinetic_energy_and_motion": "O 82%"}, {"frequency_cm-1": 171, "symmetry": "B1", "area_percent_of_strongest": 3, "kinetic_energy_and_motion": "O 85%; bends C₄H₄O₆ groups"}, {"frequency_cm-1": 178, "symmetry": "B2", "area_percent_of_strongest": "<1", "kinetic_energy_and_motion": "O 66%, Li 20%; bends C₄H₄O₆ groups"}, {"frequency_cm-1": 191, "symmetry": "B3", "area_percent_of_strongest": "<1", "kinetic_energy_and_motion": "O 64%, Li 16%; bends C₄H₄O₆ groups"}, {"frequency_cm-1": 205, "symmetry": "B1", "area_percent_of_strongest": 2, "kinetic_energy_and_motion": "O 76%; bends C₄H₄O₆ groups"}, {"frequency_cm-1": 216, "symmetry": "B2", "area_percent_of_strongest": 3, "kinetic_energy_and_motion": "O 85%; bends C₄H₄O₆ groups"}, {"frequency_cm-1": 236, "symmetry": "A", "area_percent_of_strongest": 2, "kinetic_energy_and_motion": "O 82%; bends C₄H₄O₆ groups"}, {"frequency_cm-1": 248, "symmetry": "B3", "area_percent_of_strongest": 2, "kinetic_energy_and_motion": "O 75%"}, {"frequency_cm-1": 251, "symmetry": "B1", "area_percent_of_strongest": "<1", "kinetic_energy_and_motion": "O 90%; turns C₄H₄O₆ groups"}, {"frequency_cm-1": 257, "symmetry": "B2", "area_percent_of_strongest": 6, "kinetic_energy_and_motion": "O 91%; bends C₄H₄O₆ groups"}, {"frequency_cm-1": 259, "symmetry": "A", "area_percent_of_strongest": 3, "kinetic_energy_and_motion": "O 77%; bends C₄H₄O₆ groups"}, {"frequency_cm-1": 277, "symmetry": "B2", "area_percent_of_strongest": "<1", "kinetic_energy_and_motion": "O 83%; bends C₄H₄O₆ groups"}, {"frequency_cm-1": 290, "symmetry": "A", "area_percent_of_strongest": 3, "kinetic_energy_and_motion": "O 78%; bends C₄H₄O₆ groups"}, {"frequency_cm-1": 342, "symmetry": "B3", "area_percent_of_strongest": "<1", "kinetic_energy_and_motion": "O 55%, Li 37%; bends C₄H₄O₆ groups"}, {"frequency_cm-1": 357, "symmetry": "A", "area_percent_of_strongest": "<1", "kinetic_energy_and_motion": "O 48%, Li 42%; bends C₄H₄O₆ groups"}, {"frequency_cm-1": 359, "symmetry": "B1", "area_percent_of_strongest": "<1", "kinetic_energy_and_motion": "O 51%, Li 35%; bends C₄H₄O₆ groups"}, {"frequency_cm-1": 382, "symmetry": "B2", "area_percent_of_strongest": "<1", "kinetic_energy_and_motion": "O 43%, Li 42%"}, {"frequency_cm-1": 417, "symmetry": "A", "area_percent_of_strongest": "<1", "kinetic_energy_and_motion": "Li 71%, O 15%"}, {"frequency_cm-1": 419, "symmetry": "B3", "area_percent_of_strongest": "<1", "kinetic_energy_and_motion": "Li 69%, O 19%"}, {"frequency_cm-1": 431, "symmetry": "B1", "area_percent_of_strongest": "<1", "kinetic_energy_and_motion": "Li 68%, O 16%"}, {"frequency_cm-1": 446, "symmetry": "B3", "area_percent_of_strongest": "<1", "kinetic_energy_and_motion": "Li 56%, O 32%"}, {"frequency_cm-1": 453, "symmetry": "A", "area_percent_of_strongest": 3, "kinetic_energy_and_motion": "Li 51%, O 40%"}, {"frequency_cm-1": 463, "symmetry": "B2", "area_percent_of_strongest": "<1", "kinetic_energy_and_motion": "Li 56%, O 36%"}, {"frequency_cm-1": 475, "symmetry": "B1", "area_percent_of_strongest": "<1", "kinetic_energy_and_motion": "Li 54%, O 38%"}, {"frequency_cm-1": 499, "symmetry": "B1", "area_percent_of_strongest": "<1", "kinetic_energy_and_motion": "O 55%, Li 26%, C 16%; bends C₄H₄O₆ groups"}, {"frequency_cm-1": 503, "symmetry": "B3", "area_percent_of_strongest": "<1", "kinetic_energy_and_motion": "O 58%, Li 23%, C 16%; bends C₄H₄O₆ groups"}, {"frequency_cm-1": 504, "symmetry": "B2", "area_percent_of_strongest": "<1", "kinetic_energy_and_motion": "Li 62%, O 32%"}, {"frequency_cm-1": 534, "symmetry": "B2", "area_percent_of_strongest": "<1", "kinetic_energy_and_motion": "Li 42%, O 41%"}, {"frequency_cm-1": 547, "symmetry": "A", "area_percent_of_strongest": 16, "kinetic_energy_and_motion": "O 47%, Li 35%; bends C₄H₄O₆ groups"}, {"frequency_cm-1": 559, "symmetry": "B1", "area_percent_of_strongest": "<1", "kinetic_energy_and_motion": "Li 60%, C 20%, O 18%"}, {"frequency_cm-1": 569, "symmetry": "B3", "area_percent_of_strongest": "<1", "kinetic_energy_and_motion": "Li 59%, O 27%"}, {"frequency_cm-1": 569, "symmetry": "A", "area_percent_of_strongest": 10, "kinetic_energy_and_motion": "O 47%, Li 44%"}, {"frequency_cm-1": 585, "symmetry": "B1", "area_percent_of_strongest": "<1", "kinetic_energy_and_motion": "O 47%, C 37%; bends C₄H₄O₆ groups"}, {"frequency_cm-1": 585, "symmetry": "B2", "area_percent_of_strongest": "<1", "kinetic_energy_and_motion": "Li 46%, O 39%"}, {"frequency_cm-1": 590, "symmetry": "B3", "area_percent_of_strongest": "<1", "kinetic_energy_and_motion": "C 48%, O 43%; bends C₄H₄O₆ groups"}, {"frequency_cm-1": 621, "symmetry": "B2", "area_percent_of_strongest": "<1", "kinetic_energy_and_motion": "C 56%, O 30%; bends C₄H₄O₆ groups"}, {"frequency_cm-1": 628, "symmetry": "A", "area_percent_of_strongest": 15, "kinetic_energy_and_motion": "C 57%, O 31%; bends C₄H₄O₆ groups"}, {"frequency_cm-1": 708, "symmetry": "B1", "area_percent_of_strongest": 2, "kinetic_energy_and_motion": "O 47%, C 39%; bends C₄H₄O₆ groups"}, {"frequency_cm-1": 713, "symmetry": "B3", "area_percent_of_strongest": "<1", "kinetic_energy_and_motion": "O 47%, C 38%; bends C₄H₄O₆ groups"}, {"frequency_cm-1": 750, "symmetry": "B1", "area_percent_of_strongest": "<1", "kinetic_energy_and_motion": "H 93%; bends C₄H₄O₆ groups"}, {"frequency_cm-1": 784, "symmetry": "B3", "area_percent_of_strongest": "<1", "kinetic_energy_and_motion": "H 90%; bends C₄H₄O₆ groups"}, {"frequency_cm-1": 798, "symmetry": "B2", "area_percent_of_strongest": "<1", "kinetic_energy_and_motion": "C 37%, H 34%, O 28%; bends C₄H₄O₆ groups"}, {"frequency_cm-1": 809, "symmetry": "A", "area_percent_of_strongest": 2, "kinetic_energy_and_motion": "H 37%, C 36%, O 27%; bends C₄H₄O₆ groups"}, {"frequency_cm-1": 817, "symmetry": "B2", "area_percent_of_strongest": "<1", "kinetic_energy_and_motion": "H 56%, O 28%, C 16%; bends C₄H₄O₆ groups"}, {"frequency_cm-1": 823, "symmetry": "A", "area_percent_of_strongest": 9, "kinetic_energy_and_motion": "H 54%, O 28%, C 17%; bends C₄H₄O₆ groups"}, {"frequency_cm-1": 860, "symmetry": "B1", "area_percent_of_strongest": "<1", "kinetic_energy_and_motion": "C 60%, O 31%; bends C₄H₄O₆ groups"}, {"frequency_cm-1": 869, "symmetry": "A", "area_percent_of_strongest": 13, "kinetic_energy_and_motion": "C 48%, O 28%, H 24%"}, {"frequency_cm-1": 869, "symmetry": "B3", "area_percent_of_strongest": 2, "kinetic_energy_and_motion": "C 61%, O 29%; bends C₄H₄O₆ groups"}, {"frequency_cm-1": 869, "symmetry": "B2", "area_percent_of_strongest": 1, "kinetic_energy_and_motion": "C 47%, O 29%, H 24%"}, {"frequency_cm-1": 943, "symmetry": "B3", "area_percent_of_strongest": "<1", "kinetic_energy_and_motion": "C 50%, O 42%; stretches C–C"}, {"frequency_cm-1": 943, "symmetry": "B1", "area_percent_of_strongest": "<1", "kinetic_energy_and_motion": "C 51%, O 40%; stretches C–C"}, {"frequency_cm-1": 1008, "symmetry": "A", "area_percent_of_strongest": 5, "kinetic_energy_and_motion": "C 55%, H 23%, O 23%; stretches C–C antisymmetrically"}, {"frequency_cm-1": 1008, "symmetry": "B2", "area_percent_of_strongest": "<1", "kinetic_energy_and_motion": "C 55%, H 23%, O 22%; stretches C–C antisymmetrically"}, {"frequency_cm-1": 1071, "symmetry": "B1", "area_percent_of_strongest": 2, "kinetic_energy_and_motion": "C 58%, O 33%; stretches C–O"}, {"frequency_cm-1": 1073, "symmetry": "B3", "area_percent_of_strongest": 1, "kinetic_energy_and_motion": "C 58%, O 33%; stretches C–O"}, {"frequency_cm-1": 1107, "symmetry": "B2", "area_percent_of_strongest": 2, "kinetic_energy_and_motion": "C 69%, O 26%; stretches C–O"}, {"frequency_cm-1": 1108, "symmetry": "A", "area_percent_of_strongest": 3, "kinetic_energy_and_motion": "C 70%, O 25%; stretches C–O"}, {"frequency_cm-1": 1248, "symmetry": "B3", "area_percent_of_strongest": 2, "kinetic_energy_and_motion": "H 76%, C 21%; bends C₄H₄O₆ groups"}, {"frequency_cm-1": 1248, "symmetry": "B1", "area_percent_of_strongest": 2, "kinetic_energy_and_motion": "H 76%, C 21%; bends C₄H₄O₆ groups"}, {"frequency_cm-1": 1251, "symmetry": "A", "area_percent_of_strongest": 1, "kinetic_energy_and_motion": "H 57%, C 38%; bends C₄H₄O₆ groups"}, {"frequency_cm-1": 1251, "symmetry": "B2", "area_percent_of_strongest": "<1", "kinetic_energy_and_motion": "H 57%, C 38%; bends C₄H₄O₆ groups"}, {"frequency_cm-1": 1334, "symmetry": "A", "area_percent_of_strongest": 7, "kinetic_energy_and_motion": "H 90%; bends C₄H₄O₆ groups"}, {"frequency_cm-1": 1335, "symmetry": "B2", "area_percent_of_strongest": 3, "kinetic_energy_and_motion": "H 90%; bends C₄H₄O₆ groups"}, {"frequency_cm-1": 1339, "symmetry": "B3", "area_percent_of_strongest": "<1", "kinetic_energy_and_motion": "H 84%; bends C₄H₄O₆ groups"}, {"frequency_cm-1": 1341, "symmetry": "B1", "area_percent_of_strongest": "<1", "kinetic_energy_and_motion": "H 84%; bends C₄H₄O₆ groups"}, {"frequency_cm-1": 1407, "symmetry": "B1", "area_percent_of_strongest": "<1", "kinetic_energy_and_motion": "C 57%, O 36%; stretches C–O symmetrically"}, {"frequency_cm-1": 1428, "symmetry": "B3", "area_percent_of_strongest": 1, "kinetic_energy_and_motion": "C 58%, O 35%; stretches C–O symmetrically"}, {"frequency_cm-1": 1438, "symmetry": "B2", "area_percent_of_strongest": 1, "kinetic_energy_and_motion": "C 50%, O 32%, H 18%; stretches C–O symmetrically"}, {"frequency_cm-1": 1441, "symmetry": "A", "area_percent_of_strongest": 17, "kinetic_energy_and_motion": "C 51%, O 32%, H 17%; stretches C–O symmetrically"}, {"frequency_cm-1": 1490, "symmetry": "B1", "area_percent_of_strongest": "<1", "kinetic_energy_and_motion": "H 81%; bends C₄H₄O₆ groups"}, {"frequency_cm-1": 1490, "symmetry": "B3", "area_percent_of_strongest": "<1", "kinetic_energy_and_motion": "H 82%; bends C₄H₄O₆ groups"}, {"frequency_cm-1": 1497, "symmetry": "A", "area_percent_of_strongest": 3, "kinetic_energy_and_motion": "H 68%, C 22%; bends C₄H₄O₆ groups"}, {"frequency_cm-1": 1499, "symmetry": "B2", "area_percent_of_strongest": 1, "kinetic_energy_and_motion": "H 68%, C 22%; bends C₄H₄O₆ groups"}, {"frequency_cm-1": 1602, "symmetry": "B3", "area_percent_of_strongest": "<1", "kinetic_energy_and_motion": "C 72%, O 27%; stretches C–O antisymmetrically"}, {"frequency_cm-1": 1607, "symmetry": "B1", "area_percent_of_strongest": "<1", "kinetic_energy_and_motion": "C 72%, O 26%; stretches C–O antisymmetrically"}, {"frequency_cm-1": 1609, "symmetry": "A", "area_percent_of_strongest": 7, "kinetic_energy_and_motion": "C 71%, O 27%; stretches C–O antisymmetrically"}, {"frequency_cm-1": 1624, "symmetry": "B2", "area_percent_of_strongest": "<1", "kinetic_energy_and_motion": "C 71%, O 27%; stretches C–O antisymmetrically"}, {"frequency_cm-1": 3016, "symmetry": "B1", "area_percent_of_strongest": 7, "kinetic_energy_and_motion": "H 92%; stretches C–H"}, {"frequency_cm-1": 3016, "symmetry": "B3", "area_percent_of_strongest": 4, "kinetic_energy_and_motion": "H 92%; stretches C–H"}, {"frequency_cm-1": 3026, "symmetry": "A", "area_percent_of_strongest": 79, "kinetic_energy_and_motion": "H 92%; stretches C–H"}, {"frequency_cm-1": 3026, "symmetry": "B2", "area_percent_of_strongest": "<1", "kinetic_energy_and_motion": "H 92%; stretches C–H"}, {"frequency_cm-1": 3161, "symmetry": "B1", "area_percent_of_strongest": 4, "kinetic_energy_and_motion": "H 93%; stretches O–H"}, {"frequency_cm-1": 3161, "symmetry": "B2", "area_percent_of_strongest": 2, "kinetic_energy_and_motion": "H 93%; stretches O–H"}, {"frequency_cm-1": 3163, "symmetry": "A", "area_percent_of_strongest": 100, "kinetic_energy_and_motion": "H 93%; stretches O–H"}, {"frequency_cm-1": 3165, "symmetry": "B3", "area_percent_of_strongest": "<1", "kinetic_energy_and_motion": "H 93%; stretches O–H"}], "optical_modes_by_where_symmetry_allows_them": {"Raman": "24A", "Raman and infrared": "23B1 + 23B2 + 23B3"}, "mean_electronic_permittivity": 2.37}, "structure": {"cell": {"a": 5.544, "b": 9.076, "c": 11.794}, "sites": [["Li", "8c", 0.0937, 0.2062, 0.0679], ["H", "8c", 0.0799, 0.4174, 0.8399], ["H", "8c", 0.1355, 0.077, 0.6475], ["C", "8c", 0.027, 0.4709, 0.1852], ["C", "8c", 0.2056, 0.4296, 0.3763], ["O", "8c", 0.119, 0.0163, 0.1345], ["O", "8c", 0.2097, 0.3113, 0.4321], ["O", "8c", 0.21, 0.369, 0.1556]], "relaxed_in": "r²SCAN+rVV10", "starting_structure": "a measured one from the Crystallography Open Database"}, "ground_state": {"method": "r²SCAN+rVV10", "program": "dft", "energy_above_hull_meV_per_atom": 134, "magnetic_order": "none"}, "notes_on_the_results": {"notes": ["Its lines under 50 cm⁻¹ aren't counted among the strongest, in the shares or in the efficiencies. They lie close to the laser's own line, and their areas go nearly as the inverse square of an unsure frequency. As calculated, and in percent of the strongest line above 50 cm⁻¹, the area is 8 at 37 cm⁻¹.", "The line at 3026 cm⁻¹ is 79% as strong as the strongest, so the calculation's error could make them change places.", "In the vibration at 3163 cm⁻¹, with the largest move of an atom taken as 0.1 Å, the first-order changes of length include +0.11 Å for O–H (0.99 Å long).", "For the three strongest lines above 50 cm⁻¹, the sites with at least 15% of the kinetic energy are: H2 (93%) in the A line at 3163 cm⁻¹; H1 (92%) in the A line at 3026 cm⁻¹; O2 (57%) and O1 (20%) in the A line at 148 cm⁻¹. An element's sites are numbered in the structure's order.", "Polar modes are given at their transverse frequencies, with only the Raman area that is scattered within about 15 cm⁻¹ of those. Their longitudinal and oblique waves scatter at other frequencies, up to 3262 cm⁻¹, and are left out of the lines, the total and the shares.", "The remaining notes are on the crystal's structure and ground state.", "Another structure of this formula, a measured one (COD 4508049) in space group P2_1/c, lies 10 meV per atom below the crystal."]}, "run_times": {"this_property": ["r²SCAN+rVV10 finite-difference Γ-point phonons with their ground state (32 atoms, 30 k-points): 2.5 min on 16 vCPUs (AMD EPYC).", "r²SCAN DFPT permittivity and Born charges with their ground state (32 atoms, 30 k-points, further k-points of its own for the field's response): 12 s on 16 vCPUs (AMD EPYC).", "r²SCAN DFPT Raman tensors and χ⁽²⁾ with their ground state (32 atoms, 18 k-points, 32-point k-mesh for the density and further k-points of its own for the field's response): 38 s on 16 vCPUs (Intel Xeon).", "Together these used 54 vCPU-minutes."]}}